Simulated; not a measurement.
{"formula": "Ta5VMn4", "space_group": "P4/mmm", "property": "altermagnetism and spin splitting", "method": {"name": "r²SCAN", "program": "dft", "known_error": "Its classing of a given order agreed with a second analysis for all 137 antiferromagnets in our tests, so it is as sure as the calculated order and structure."}, "notes": ["In the calculated order, spins are opposed in all of the V–V pairs at 3.06 Å and in none at 4.32 Å. The real crystal's pattern can be another.", "The values leave out spin–orbit coupling.", "The remaining notes are on the crystal's structure and ground state.", "r²SCAN can give a metal moments that are too large, or that the real one lacks, and can choose the wrong order."], "structure": {"cell": {"a": 3.055, "c": 15.477}, "sites": [["Ta", "1a", 0, 0, 0], ["Ta", "2g", 0, 0, 0.1964], ["Ta", "2g", 0, 0, 0.3927], ["V", "1d", 0.5, 0.5, 0.5], ["Mn", "2h", 0.5, 0.5, 0.0981], ["Mn", "2h", 0.5, 0.5, 0.2945]], "relaxed_in": "r²SCAN", "starting_structure": "a calculated one from the Alexandria database"}, "values": {"is_altermagnet": false, "largest_spin_moment_within_a_sphere_μB": 0.69}, "ground_state": {"method": "r²SCAN", "program": "dft", "energy_above_hull_meV_per_atom": 32, "magnetic_order": "antiferromagnetic"}, "notes_on_the_results": {"notes": ["It isn't an altermagnet, since a translation takes one spin's atoms to the other's, which makes the two spins' bands the same at every k-point. None of the orders that were searched is one."]}}